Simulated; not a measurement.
{"formula": "MnCo4Ga5", "space_group": "P4/mmm", "property": "magnetic moments under pressure", "method": {"name": "r²SCAN, from cells of slightly less and more volume with the shape and atoms relaxed, at 0 K", "program": "dft", "known_error": "In our tests of r²SCAN on three strongly magnetic metals, the net moment's fall with pressure was within 12% of the measured one in two of them, but three times too small in YFe₂, and in 29 crystals whose d ln m/d ln V was 1 or more, another meta-GGA found no magnetic order in half, and typically differed by a factor of two in the rest."}, "notes": ["The remaining notes are on the crystal's structure and ground state.", "r²SCAN puts the magnetic metals Cr, Fe and Co too low in energy beside many of their compounds, so one that has been made can seem unstable, most of all where that element is among its competing phases.", "r²SCAN can give a metal moments that are too large, or that the real one lacks, and can choose the wrong order."], "structure": {"cell": {"a": 2.888, "c": 14.476}, "sites": [["Mn", "1a", 0, 0, 0], ["Co", "2g", 0, 0, 0.2092], ["Co", "2g", 0, 0, 0.4034], ["Ga", "1d", 0.5, 0.5, 0.5], ["Ga", "2h", 0.5, 0.5, 0.1142], ["Ga", "2h", 0.5, 0.5, 0.3069]], "relaxed_in": "r²SCAN", "starting_structure": "a calculated one from the Alexandria database"}, "values": {"log_moment_slope_with_log_volume": 1.97, "hydrostatic_bulk_modulus_GPa": 153}, "ground_state": {"method": "r²SCAN", "program": "dft", "energy_above_hull_meV_per_atom": 33, "magnetic_order": "antiferromagnetic"}, "notes_on_the_results": {"notes": ["With 2% less and more volume (steps of 0.02 in ln V), and the shape and atoms relaxed, in the same magnetic order, the pressure changes by +3.21 and −2.89 GPa, which is a bulk modulus of 153 GPa. Each 1% of volume changes a by 0.35% and c by 0.31%.", "The integral of the spin density's size, which is 0.71 μB per atom, changes by −3.92% when squeezed and by +3.96% when stretched, so d ln m/d ln V is 1.97."]}, "run_times": {"this_property": ["r²SCAN relaxation in a fixed cell, 7 runs (20 atoms, 392 k-points, spin-polarised, 3 steps): 47 to 80 s each on 16 vCPUs (AMD EPYC), summing to 6.8 min."]}}